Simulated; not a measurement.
{"formula": "BaCuPd2F8", "space_group": "P-1", "property": "Bader charges", "method": {"name": "r²SCAN+U (U = 3 eV on Cu), with Bader's analysis of the density", "program": "our DFT code", "known_error": "In our tests on over 100 crystals, our DFT code's and VASP's mean charges of an element differed by 0.01 e in the median, and by about 0.3 e at most, in perchlorates, where our DFT code's match a calculation with all the electrons."}, "notes": ["Sites are numbered by element in the order of the structure's list, and are given only where an element's atoms differ by 0.05 e or more.", "A Bader charge is not an oxidation state: in a salt it's usually smaller, and in an alloy it also counts how the atoms share the space.", "Our own script averages the atoms' charges, and gives any maximum of the density on a bond between two like atoms of a non-metal or metalloid to those atoms.", "The remaining notes are on the crystal's structure and ground state.", "In our tests on five chlorides and bromides, the gap in r²SCAN with a U was up to 1.5 eV too narrow. We have tested no fluoride, whose gap may be several eV too narrow.", "r²SCAN+U can choose the wrong magnetic order, or give one to a crystal that really has none.", "Where Cu is beyond divalent, the gap and the moments can be false: r²SCAN with a U gave both to LaCuO₃, whose films are paramagnetic metals (Wang et al., arXiv:2504.07369, 2025)."], "structure": {"cell": {"a": 4.509, "b": 5.116, "c": 7.894, "alpha": 81.09, "beta": 93.41, "gamma": 85.85}, "sites": [["Ba", "1a", 0, 0, 0], ["Cu", "1b", 0, 0, 0.5], ["Pd", "2i", 0.4505, 0.4663, 0.2874], ["F", "2i", 0.1289, 0.7339, 0.3123], ["F", "2i", 0.202, 0.7951, 0.7257], ["F", "2i", 0.319, 0.2174, 0.4801], ["F", "2i", 0.4442, 0.2804, 0.911]], "relaxed_in": "r²SCAN+U (U = 3 eV on Cu)", "starting_structure": "a calculated one from the Alexandria database"}, "values": {"mean_charges_e": {"Ba": 1.75, "Cu": 1.46, "Pd": 1.15, "F": -0.69}, "charges_of_unlike_sites_e": {"F1": -0.68, "F2": -0.7, "F3": -0.65, "F4": -0.71}, "mean_basin_volumes_Å3": {"Ba": 24.9, "Cu": 9.2, "Pd": 17.9, "F": 13.6}}, "ground_state": {"method": "r²SCAN+U", "program": "our DFT code", "energy_above_hull_meV_per_atom": 65, "magnetic_order": "antiferromagnetic"}, "run_times": {"this_property": ["Our DFT code, r²SCAN+U single point with Bader charges (24 atoms, 112 k-points, spin-polarised): 82 s on 16 vCPUs (AMD EPYC)."]}}